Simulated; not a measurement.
{"formula": "BaPt2Sn", "space_group": "Pnma", "property": "optical response and colour of a metal", "method": {"name": "r²SCAN", "program": "dft", "known_error": "In our tests on 21 metals, its reflectance near 633 nm missed the measured one by 4 percentage points in the median, but by 19 to 28 in copper, TiN and AuAl₂, and in an earlier test by 38 in VN."}, "notes": ["The spectrum is that of independent particles, without local fields or spin–orbit coupling. The free electrons' damping isn't calculated, but taken as 0.1 eV. The transitions between bands are smeared by 0.1 eV, and their lifetimes, which would smooth peaks and dips, are left out.", "A reflectance is a flat surface's at normal incidence, and the colour is that of its mirror reflection in daylight. They and ε are means over polarisations. The film is free-standing and has that mean ε, and the sunlight is AM1.5G. The sphere is far smaller than the wavelength, and a value for a range is a mean over photon energy.", "The lowest plasmon is taken as the first energy at which ε₁ rises through zero with an ε₂ under 2, or under 5 if that zero is sharp. The strongest peak of energy loss can lie far higher. Over 8 eV ε₁ often grazes zero, so the plasmon can be many eV wide, and another zero could have counted. Its energy hasn't been tested against measurement."], "structure": {"cell": {"a": 8.036, "b": 4.443, "c": 11.225}, "sites": [["Ba", "4c", 0.1353, 0.25, 0.1288], ["Pt", "4c", 0.1654, 0.25, 0.8098], ["Pt", "4c", 0.194, 0.25, 0.4234], ["Sn", "4c", 0.4874, 0.25, 0.8871]], "relaxed_in": "r²SCAN", "starting_structure": "a calculated one from the Alexandria database"}, "values": {"unscreened_plasma_energy_of_free_electrons_eV": 3.05, "least_unscreened_plasma_energy_over_polarisations_eV": 2.33, "polarisation_of_plasmon_and_onset": "along b", "lowest_plasmon_eV": 10.89, "interband_onset_eV": null, "reflectance_percent": {"450 nm": 49, "550 nm": 51, "633 nm": 55, "650 nm": 55}, "permittivity_at_633_nm": {"ε1": -2.0, "ε2": 18}, "interband_ε2": {"0.5 eV": 48, "0.75 eV": 42, "1 eV": 25, "1.25 eV": 20, "1.5 eV": 18, "2 eV": 17, "3 eV": 9.7, "5 eV": 5.4}, "plasmonic_quality_−ε1/ε2_at_633_nm": 0.11, "colour_CIELAB": {"L*": 77, "a*": 1, "b*": 3, "C*": 3}, "sunlight_absorbed_by_an_opaque_piece_percent": 46, "daylight_through_a_10_nm_film_percent": 29, "width_of_hyperbolic_range_eV": 0.0, "absorption_of_a_small_sphere_in_water_um2_per_um3": {"400 to 700 nm": 20, "700 to 1350 nm": 6.2}, "mean_interband_ε2_from_800_to_2500_nm": 30}, "ground_state": {"method": "r²SCAN", "program": "dft", "energy_above_hull_meV_per_atom": 26, "magnetic_order": "none"}, "notes_on_the_results": {"notes": ["The free electrons' plasma energy is 3.05 eV (2.3 along a, 4.0 along b and 2.5 along c). The plasmon is given for light polarised along b, where the crystal conducts best. That polarisation's ε₁ first rises through zero at 4.44 eV, but with an ε₂ of 5.5 that is too damped to count as a plasmon. The lowest zero that is sharp, or has little loss, is the plasmon at 10.89 eV.", "For light polarised along b, the ε₂ of the transitions between bands is already over 1 at 0.3 eV, the lowest energy that is looked at, so no onset is given. A clear window, in which it stays under 1 just above the plasmon, is looked for only where the plasmon lies under 5 eV.", "At 633 nm, by axis, ε is 3.7 + 18i along a, −7.9 + 18i along b and −1.7 + 18i along c. Depending on the polarisation, it reflects 49% along a, 62% along b and 54% along c, a contrast of 13 points.", "The absorption of a small sphere of it in water has no strong, clear peak between 0.5 and 5 eV, but rises to 68 μm² per μm³ by 5 eV. The sphere's plasmon needs ε₁ near −3.5 and a small ε₂.", "From 4.65 eV to 6.46 eV, ε₁ is negative for one polarisation and positive for another, and that is the widest of several such stretches. But to count as hyperbolic it has to be larger in size than ε₂ in both, and no such range is 0.05 eV wide. Within that stretch it comes nearest at 4.88 eV, where ε is −0.87 + 5.8i along a, 0.16 + 5.3i along b and 0.77 + 5.2i along c."]}, "run_times": {"this_property": ["r²SCAN single point with independent-particle optics (16 atoms, 168 k-points, 84-point k-mesh for the optics, 295 bands, k·p interpolation between the k-points): 1.8 min on 16 vCPUs (AMD EPYC)."]}}